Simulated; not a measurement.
{"formula": "V5Mo", "space_group": "Cmmm", "property": "electric field gradients and quadrupole couplings", "method": {"name": "r²SCAN", "program": "dft", "known_error": "In our tests on 74 crystals, none a known magnet or with a U, 83 quadrupole couplings lay typically 10% from the measured ones, but small ones can be far off, and in four salts with nearly degenerate d orbitals Fe's Mössbauer splittings were mostly 1.6 to 3 times too large."}, "notes": ["The gradients are those of the magnetic state, whose order, uneven filling of the orbitals or slight distortion can give a site a gradient or an asymmetry that the structure's symmetry forbids. An NQR line leaves out the hyperfine field of that order, which would split it."], "caution": "Some of these results are doubtful; see the notes after them.", "values": {"sites": null}, "structure": {"cell": {"a": 4.25, "b": 12.815, "c": 3.018}, "sites": [["V", "2a", 0, 0, 0], ["V", "4i", 0, 0.3331, 0], ["V", "4j", 0, 0.1714, 0.5], ["Mo", "2c", 0.5, 0, 0.5]], "relaxed_in": "r²SCAN", "starting_structure": "a calculated one from the Alexandria database"}, "ground_state": {"method": "r²SCAN", "program": "dft", "energy_above_hull_meV_per_atom": 12, "magnetic_order": "antiferromagnetic", "kind_of_order_is_decided_in_this_method": false}, "notes_on_the_results": {"notes": ["The gradients are for atoms at rest. Vzz is the tensor's principal value of largest size, in 10²¹ V/m², and η its asymmetry. C_Q is the size of eQVzz/h, for ⁵¹V, which has spin 7/2 and Q = −52 mb (Stone, IAEA, INDC(NDS)-0833, 2021). A site's number counts its element's sites in the structure's order. None is given as a value, since a gradient at V didn't settle.", "At V1, Vzz = −0.92 along a and η = 0.78, so ⁵¹V has C_Q = 1.16 MHz and its highest NQR line at 0.232 MHz.", "At V2, Vzz = +0.53 along a and η = 0.13, so ⁵¹V has C_Q = 0.669 MHz and its highest NQR line at 0.143 MHz. A coarser mesh of k-points changes it by 6%.", "The gradient at V3 didn't settle, since its Vzz of about −0.14 changes by 0.07 on a coarser mesh of k-points.", "By Löwdin's projections, V1's d orbitals hold 3.96 electrons, and dxy + dx²−y² − (dxz + dyz)/2 − dz² is −0.03, with z along the axis of Vzz; V2's d orbitals hold 4.01 electrons, and dxy + dx²−y² − (dxz + dyz)/2 − dz² is +0.01, with z along the axis of Vzz. These counts move charge from anions to cations, so they compare only between sites with like neighbours, and to about 0.03 electron. A positive imbalance makes Vzz more positive, but uneven p orbitals, which aren't counted, often outweigh it.", "Vzz at other sites: Mo +1.11. Vzz at Mo is unsure, since it changes much with the k-points.", "At another element's site that isn't called unsure, a coarser mesh of k-points may change the gradient by up to a quarter, or by 0.04 × 10²¹ V/m² where it is small.", "The remaining notes are on the crystal's structure and ground state.", "Another structure of this formula, one built by analogy with a form of VW₄Mo, in space group P-3m1, lies 9 meV per atom below the crystal.", "The magnetic order is undecided, since the lowest states are too close to rank with confidence. Only some starts reach its moments, and DFT often gives such a metal moments that the real one lacks, so this one's may not be real."]}, "run_times": {"this_property": ["r²SCAN single point with electric field gradients, 2 runs (12 atoms, spin-polarised): 50 s (540 k-points) and 83 s (1,125 k-points) on 16 vCPUs.", "r²SCAN single point (12 atoms, 540 k-points, spin-polarised): 64 s on 16 vCPUs (AMD EPYC).", "Together these used 53 vCPU-minutes."]}}